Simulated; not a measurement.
{"formula": "Mg2Rh3Ga2", "space_group": "C2/m", "property": "orbital make-up of the electronic states", "method": {"name": "r²SCAN, with Löwdin's projections of the states", "program": "our DFT code", "known_error": "In our tests on 61 crystals, our DFT code and VASP agreed within 0.05 eV on a centre and 1 point on a share nine times in ten, but another choice of orbitals often changes a share by 10 to 60% of itself, and typically moves a centre by 0.1 eV, or by 0.3 for an early metal's d and 0.7 for a metal's p."}, "notes": ["Our DFT code projects the states on free atoms' orbitals, made orthogonal by Löwdin's method, and our own script averages over energy, so counts and shares are approximate.", "A shell's centre is the mean energy of the middle 80% of its filled states, over all its element's atoms, and its marks are the means around their 10% and 90% points. Its count includes its share of the bonds, so a formally empty shell has one too.", "Energies are from the Fermi level, and states are counted down to −12 eV, or −17 for Ga 4s and Ga 4p. A shell may have gaps between its marks, so its centre is a mean and needn't be a level. Weight in a distant band can pull a mark far out, and the centre too.", "Densities of states are of both spins, and are converged to about 5%, except beside narrow peaks and in dips. Those at the Fermi level are averaged over about 0.1 eV, so beside a steep edge they take in its tail.", "The rest of the states lies in shells that aren't named, such as most elements' outer s, or in no orbital, as between the atoms. Most metals' empty p shells aren't projected on, so their neighbours' counts and shares take in part of that weight."], "structure": {"cell": {"a": 7.556, "b": 4.335, "c": 7.534, "beta": 119.22}, "sites": [["Mg", "4i", 0.3981, 0, 0.1378], ["Rh", "2a", 0, 0, 0], ["Rh", "4i", 0.1997, 0, 0.7151], ["Ga", "4i", 0.176, 0, 0.3763]], "relaxed_in": "r²SCAN", "starting_structure": "a calculated one from the Alexandria database"}, "values": {"filled_shells": {"Rh 4d": {"electrons_per_atom": 8.7, "centre_eV": -2.18, "lower_mark_eV": -3.9, "upper_mark_eV": -0.8}, "Ga 4s": {"electrons_per_atom": 1.2, "centre_eV": -6.86, "lower_mark_eV": -8.9, "upper_mark_eV": -2.7}, "Ga 4p": {"electrons_per_atom": 2.2, "centre_eV": -3.42, "lower_mark_eV": -6.7, "upper_mark_eV": -0.7}}, "states_at_the_fermi_level_per_eV_per_atom": 0.41, "mean_states_per_eV_per_atom_in_ranges_from_the_fermi_level": {"−1.5 to 0 eV": 0.88, "−0.3 to 0 eV": 0.48, "0 to 0.3 eV": 0.37, "0 to 1.5 eV": 0.28}, "shares_at_the_fermi_level_percent": {"Rh 4d": 50, "Ga 4p": 27, "Ga 4s": 4, "the rest": 19}, "states_at_the_fermi_level_per_eV_per_atom_of_its_element": {"Rh 4d": 0.48, "Ga 4s": 0.051, "Ga 4p": 0.39}}, "ground_state": {"method": "r²SCAN", "program": "our DFT code", "energy_above_hull_meV_per_atom": 108, "magnetic_order": "none"}, "notes_on_the_results": {"notes": ["Within 1.5 eV of the Fermi level the density of states, per eV and atom and averaged over about 0.1 eV, is highest (1.55) at the lower end of that range. Within 1.5 eV of the Fermi level it is lowest (0.20) at +0.85 eV."]}, "run_times": {"this_property": ["Our DFT code, r²SCAN single point with density of states (7 atoms, 10×10×10 k-mesh, 18×18×18 k-mesh for the density of states): 73 s on 16 vCPUs (Intel Xeon)."]}}